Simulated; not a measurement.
{"step": "CH2C* → CHC* + H*", "face": "Rh(111)", "about": "Part of a network of reactions for the thermal atomic layer deposition of Rh on itself. The slab was cut from the crystal at rev-vdW-DF2's lattice (a = 3.811 Å), and is 6.6 Å thick, with its lowest 50% of atoms held. In rev-vdW-DF2's tests of this slab with Cl, CO and an adatom, a finer k-mesh than the energies' moved an energy of adsorption by up to 0.01 eV (0.6%), a wider cell (where the site was the same) by 0.04 eV (2.1%), and more held layers by 0.06 eV (3.0%), where the percentages are of those energies' mean size. The clean slab has no moment in rev-vdW-DF2, but r²SCAN+rVV10 has a magnetic state that is 3 meV an atom lower, which isn't used.", "method": "Plane-wave PAW DFT in our DFT code. rev-vdW-DF2 made the structures and vibrations, from starts that learned potentials proposed, and r²SCAN+rVV10, optB88-vdW and RPBE are single points on those structures. optB88-vdW is close kin to rev-vdW-DF2, so their agreement shows little, and RPBE has no dispersion, so it binds large fragments too weakly. A star marks what is adsorbed. Each fragment is alone in its cell on a clean face, where a film that grows is crowded and rough. Energies are electronic, with no zero-point energy unless they say so. The slab is Rh64, with its lowest 32 atoms held, in a cell of 1.01 nm² by 22.5 Å, with a dipole correction. Its k-mesh is 2×2 shifted for structures and 3×3 shifted for energies, which are extrapolated from a Gaussian smearing of 0.2 eV. Each energy had a search for lower electronic states. rev-vdW-DF2's also tested for a magnet, and the other methods have spin only where it found one. Wavenumbers are with the slab held still, so by the reduced mass the stretch of a bond to one of its atoms is too low, by up to about half where that atom is much the lighter. Reactants and products are each at their lowest found, and apart, from runs that aren't among those timed here. Atoms count as bonded within 1.22 times the sum of their covalent radii plus 0.1 Å, and hollows of different stacking aren't told apart.", "search": "The learned potential PET-MAD began 18 scans and 40 guesses with the bonds half made, and refined the lowest, which it also tried at 24 other places. Another learned potential climbed from 32 copies of the lowest tops. DFT tried 4 of the lowest paths, and a lower one may exist. Moves between sites and conformers are taken to be faster than the step. One calculator jumped between all these structures, which is the likely cause of any warning on its trajectory's energy.", "known_errors": ["Against 15 barriers of small molecules on Ru, Rh, Ir and NiAl, derived from measurements (three are those of functionals that match molecular beams, one of them RPBE), the mean absolute error was 0.41 eV (46% of the mean size) in rev-vdW-DF2, 0.50 (55%) in r²SCAN+rVV10, 0.35 (39%) in optB88-vdW and 0.16 (18%) in RPBE. On average rev-vdW-DF2 put the 7 from the gas 0.56 eV (77%) too low, the 5 splittings on the surface 0.29 eV (31%) too low and the 3 recombinations 0.28 eV (22%) too high. In rev-vdW-DF2, 29 differences between them of over 0.2 eV (0.87 on average) were 58% off, and 86% had the right sign. So rev-vdW-DF2 missed our pass mark (0.2 eV and 25%, with differences under 50% off and 85% right in sign). RPBE met it. Trends between faces are barely tested. No measured case had a halogen, a precursor or a large ligand, or was on Mo or a silicide.", "A random 162 steps were searched again on PET-MAD alone, about three times as hard and from another seed. In rev-vdW-DF2 its top was over 0.1 eV lower (about 14% of a typical barrier) in 24, and that much higher in 11. Only 10 of the lower ones were converged saddles that lead to the products, and those were at most 0.5 eV lower.", "As a test of the program alone, VASP made r²SCAN+rVV10 single points on the same structures for 1099 steps of smaller fragments without spin. Its barriers differed from our DFT code's by a mean 0.004 eV (0.6% of their mean size), and by at most 0.03."], "outcome": "The top is a saddle that was converged on DFT's forces, with a negative curvature along its mode. DFT relaxations from its two sides gave the structures before and after it. Those could stop at 0.05 eV/Å, so either may be a shelf and no true minimum.", "top_above_the_reactants_eV": {"rev-vdW-DF2": 1.2, "r²SCAN+rVV10": 1.17, "optB88-vdW": 1.34, "RPBE": 1.34, "range": "0.17 eV, 13% of their mean size (0.17 eV without RPBE)"}, "reaction_energy_eV": {"rev-vdW-DF2": 0.33, "r²SCAN+rVV10": 0.25, "optB88-vdW": 0.46, "RPBE": 0.49, "range": "0.24 eV, 63% of their mean size (0.21 eV without RPBE)", "signs": "agree"}, "rates": {"about": "By transition-state theory, at kT/h over the highest in free energy of the top and the two sides, with no tunnelling, diffusion or count of equivalent paths. Where two fragments meet, a constant is per site, and is to be multiplied by both coverages. The adsorbate's atoms vibrate harmonically on a rigid slab, with imaginary modes and those under 50 cm⁻¹ raised to that, which understates the entropy of what is loosely bound.", "°C": [200, 300, 400], "forward": {"rev-vdW-DF2_zero_point_change_to_the_top_eV": -0.19, "rev-vdW-DF2_prefactor_over_the_top_at_300_°C_per_s": "1.1e+13", "log10_rate_constant_per_s": {"rev-vdW-DF2": [2.2, 4.2, 5.6], "r²SCAN+rVV10": [2.6, 4.5, 5.8], "optB88-vdW": [0.8, 3.0, 4.6], "RPBE": [0.8, 3.0, 4.6], "range": [1.8, 1.5, 1.2], "range_without_RPBE": [1.8, 1.5, 1.2]}}, "backward": {"rev-vdW-DF2_zero_point_change_to_the_top_eV": -0.03, "rev-vdW-DF2_prefactor_over_the_top_at_300_°C_per_s": "1.2e+13", "log10_rate_constant_per_s": {"rev-vdW-DF2": [4.1, 5.7, 6.8], "r²SCAN+rVV10": [3.5, 5.2, 6.4], "optB88-vdW": [4.0, 5.7, 6.8], "RPBE": [4.3, 5.9, 7.0], "range": [0.8, 0.7, 0.6], "range_without_RPBE": [0.6, 0.5, 0.4]}}}, "in_rev-vdW-DF2": {"apart": {"CH2C*": "C to 3 Rh; C to 1 Rh", "CHC*": "C to 3 Rh (×2)", "H*": "H to 3 Rh"}, "along_the_path": {"before": {"eV_against_the_top_on_the_structures_mesh": -1.18, "parting_C2–H3_Å": 1.09, "bonded": "C to 3 Rh; C to 1 Rh"}, "top": {"eV_against_the_top_on_the_structures_mesh": 0.0, "parting_C2–H3_Å": 1.48, "bonded": "C to 3 Rh; C to 2 Rh; H to 2 Rh"}, "after": {"eV_against_the_top_on_the_structures_mesh": -0.5, "parting_C2–H3_Å": 2.37, "bonded": "C to 3 Rh; C to 2 Rh; H to 3 Rh"}}, "at_the_top": {"bonds_to_the_slab_Å": {"C1–Rh(s)": [1.91, 2.06, 2.06], "C2–Rh(s)": [2.16, 2.27], "H3–Rh(s)": [1.81, 1.9]}, "own_bonds_Å": {"C1–C2": 1.38, "C2–H4": 1.09}, "bader_charge_e": -0.44, "bader_charges_e": {"C1": -0.34, "C2": -0.22, "H3": -0.01, "H4": 0.13}, "work_function_eV": {"clean": 5.43, "with_it": 5.09}, "d_band_centre_of_the_bonded_atoms_when_clean_eV": -1.77, "largest_move_of_a_slab_atom_Å": 0.13, "wavenumbers_cm-1": "828i 215 238 341 424 472 695 734 948 1250 1339 3094", "structure_Å": "C1 0.00 0.00 1.25; C2 0.07 -1.30 1.72; H3 -1.01 -2.20 1.25; H4 0.18 -1.69 2.73; Rh(s) -1.46 -0.88 0.09; Rh(s) -0.02 1.52 0.10; Rh(s) 1.41 -0.93 0.07; Rh(s) 0.01 -3.27 0.06"}}, "run_times": ["a search for a fragment's poses with the learned potential PET-MAD (68 atoms): 117 s on 16 vCPUs (AMD EPYC).", "a search for a step's saddles with the learned potential PET-MAD (68 atoms): 856 s on 16 vCPUs (AMD EPYC).", "rev-vdW-DF2 search for a saddle and its ends in our DFT code, with the learned potential PET-MAD choosing the steps, 2 runs (68 atoms): 245 to 740 s each on 16 vCPUs (AMD EPYC).", "rev-vdW-DF2 relaxation of a slab in our DFT code (64 atoms): 27 s on 16 vCPUs (AMD EPYC).", "rev-vdW-DF2 single point on a slab in our DFT code, with a search for lower electronic states, 3 runs (64 to 68 atoms): 21 to 254 s each on 16 vCPUs (AMD EPYC).", "r²SCAN+rVV10 single point on a slab in our DFT code, with a search for lower electronic states, 2 runs (64 to 68 atoms): 103 to 122 s each on 16 vCPUs (AMD EPYC).", "optB88-vdW single point on a slab in our DFT code, with a search for lower electronic states, 2 runs (64 to 68 atoms): 41 to 43 s each on 16 vCPUs (AMD EPYC).", "RPBE single point on a slab in our DFT code, with a search for lower electronic states, 2 runs (64 to 68 atoms): 26 to 30 s each on 16 vCPUs (AMD EPYC).", "searches for saddles and their ends with a learned potential, and not DFT (68 atoms): 18 s on one shared H100.", "rev-vdW-DF2 force constants of an adsorbate by finite differences in our DFT code (68 atoms): 251 s on 16 vCPUs (AMD EPYC)."]}